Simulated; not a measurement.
{"formula": "BiNb3(PO4)6", "space_group": "R3", "property": "spin–orbit splittings at the band edges", "method": {"name": "r²SCAN with spin–orbit coupling", "program": "dft", "known_error": "In our tests on 11 semiconductors with no atom heavier than tellurium, r²SCAN's split-off energies were typically 5% under the measured ones (in Carrier and Wei, arXiv:cond-mat/0403409), while its gaps are usually too narrow, and its spin splittings have had only one test against measurement (Sakano et al., arXiv:1205.3005)."}, "notes": ["The bands, and so the gap, were made self-consistent with spin–orbit coupling, with no atom moved.", "Coordinates of k are in the reciprocal axes of the conventional cell."], "structure": {"cell": {"a": 8.758, "c": 22.459}, "sites": [["Bi", "3a", 0, 0, -0.0001], ["Nb", "3a", 0, 0, 0.2231], ["Nb", "3a", 0, 0, 0.5047], ["Nb", "3a", 0, 0, 0.7228], ["P", "9b", 0.0457, 0.3791, 0.7817], ["P", "9b", 0.0783, 0.6922, 0.2803], ["O", "9b", 0.0231, 0.2037, 0.4608], ["O", "9b", 0.021, 0.8328, 0.2747], ["O", "9b", 0.0599, 0.2111, 0.7702], ["O", "9b", 0.0666, 0.2326, 0.0628], ["O", "9b", 0.1579, 0.7494, 0.6148], ["O", "9b", 0.1577, 0.4712, 0.8376], ["O", "9b", 0.1907, 0.7202, 0.2248], ["O", "9b", 0.1959, 0.7358, 0.3363]], "relaxed_in": "r²SCAN", "starting_structure": "a guess, made by putting other elements into another crystal's structure, and relaxing or resizing it with learned potentials"}, "values": {"r²SCAN_gap_without_the_coupling_eV": 2.88, "r²SCAN_gap_with_the_coupling_eV": 2.84, "valence_top_at": "Γ", "conduction_bottom_at": "zone-boundary point k = (0, 0, 1.5)", "valence_spin_splitting_meV": 0, "valence_spin_splitting_coefficient_α_eV_Å": "under 0.05", "conduction_spin_splitting_meV": 0, "conduction_spin_splitting_coefficient_α_eV_Å": "under 0.05"}, "ground_state": {"method": "r²SCAN", "program": "dft", "energy_above_hull_meV_per_atom": 0, "magnetic_order": "none"}, "notes_on_the_results": {"notes": ["Without the coupling, neither edge is a threefold level that lies clear of the other bands, so no split-off energy is given.", "Spins at the valence edge: the band's two branches lie within 1 meV of each other. Near Γ they have no splitting that is linear in k, or one with a coefficient under 0.05 eV Å. The fit gives about 0.005, which is too small to be resolved here.", "Spins at the conduction edge: the band's two branches lie within 1 meV of each other. Near the zone-boundary point k = (0, 0, 1.5) they have no splitting that is linear in k, or one with a coefficient under 0.05 eV Å. The fit gives about 0.026, which is too small to be resolved here.", "The remaining notes are on the crystal's structure and ground state.", "Without spin–orbit coupling, a wide gap in r²SCAN of an oxide of Bi is typically within about 10% of the measured edge of absorption."]}, "run_times": {"this_property": ["r²SCAN+SOC single point with band energies (34 atoms, 25 k-points, with a search for the band edges over many further k-points): 2.8 min on 16 vCPUs (AMD EPYC)."]}}